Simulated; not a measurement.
{"film": "amorphous GeO₂", "gas": "HCl", "bond": "Ge–O", "reaction": "Ge–O + HCl → Ge–Cl + H–O", "method": "Plane-wave PAW DFT in VASP 6.6.1, at Γ, in fixed periodic cells with one molecule and no spin. The learned potential PET-MAD, with D3(BJ), proposed paths from each bond's roomiest sides, chose the bonds that DFT repeats, and chose the optimiser's steps. r²SCAN+rVV10 converged every minimum and saddle on its own forces at 400 eV, and relaxed down both sides of each saddle. Vibrations, and the energies that an outcome or a doubt quotes, are also at those settings. The other energies are single points at those structures, at 600 eV and with harder PAW datasets for most non-metals, in r²SCAN+rVV10, r²SCAN, rev-vdW-DF2 and PBE0-D3(BJ), of which the last three may prefer other structures. The top and the products were also tried as a triplet and with opposed spins, in r²SCAN+rVV10.", "cells": "The film is modelled by 6 periodic cells, with no surface, which were chosen from 11 for a low energy and a wide gap. First the learned potential PET-MAD-S 1.6 quenched them from the melt at a median of about 60 K/ps, with springs to keep hot anions from pairing. r²SCAN, in an earlier build of our DFT code, then aged each by keeping whichever of over 100 local disturbances lowered it, and r²SCAN+rVV10 relaxed it to zero stress. This record uses 3 of them, with their atoms relaxed again in VASP.", "atoms_in_a_cell": {"Ge": 36, "O": 72}, "check_against_measurements": "These reactions missed our check against the literature, which is thin, and covers only H₂O and H₂ at Si–O, Ge–O, Si–Si and Si–N. With zero-point energies, r²SCAN+rVV10's lowest energies of reaction were 0.5 to 1.6 eV under four measured enthalpies, in silica, a sodium silicate and amorphous silicon, with one sign right. That mean error of 1.1 eV, or 530% of their size, misses both our first mark of 35% and the looser 0.3 eV that replaced it. Looking afterwards, we found each measured value between our lowest and typical ones, so these quickly made cells' most strained bonds are probably weaker than those that such measurements see. Only two of three measured orders were right, as H₂ came out harder to free from silicon than from its nitride. Two barriers met their mark of 25% on average, which says little: H₂'s release from silicon was 36% too high, and SiO₂'s typical barrier for H₂O matched a value that a model only extrapolates from the growth of cracks.", "known_errors": "In 14 such reactions of small molecules, all four functionals put the top too low against CCSD(T), by 0.16 to 0.23 eV on average (12 to 18%). So their agreement doesn't bound the error, and a rate may be 10³ to 10⁴ times too high at 25 °C, though tunnelling would raise the true one. Their energies of reaction were 0.03 to 0.05 eV off (4 to 8%). At 26 bonds in films, none of them a sulphide or selenide, our second DFT code agreed in r²SCAN+rVV10 to about 0.01 eV (1 to 2%). So did a 2×2×2 mesh, but for In₂O₃ and silicon's Si–Si, where it was 0.05 to 0.08 eV higher (3 to 13%). The search can miss the molecule's lowest pose near a bond, which leaves a barrier too low. The rest is by the learned potential. In a cell twice as wide, tops moved by 0.05 eV on average (3%) and products by 0.08 eV (13%), mostly down. The choice of random bonds leaves a typical value unsure by about 0.2 eV (11% of a top, and 27% of an energy of reaction), and a lowest value depends on these cells' few most strained bonds. In eight cases of silicon's compounds with no metal, a search with twice the effort moved no lowest or median top or energy of reaction by over 0.07 eV (7% of their mean size).", "definitions": "The molecule H–Y splits across one of the film's bonds M–X, to give M–Y and X–H. Here M is Ge, X is O, and Y is the molecule's Cl. Energies over the free gas include the strain of making room in a cell of fixed volume, which a surface would spare, and which can outweigh the bonds' own energies in a dense film or for a large molecule. The molecule reacts alone, inside the film. A second molecule, a surface, a charge or a radical can lower the barrier greatly. Other reactions, as where H goes to an atom that isn't bonded to M, weren't searched, and may be easier or end lower. These products too may lie lower once they have moved further apart. The top is the path's highest saddle, and the barrier counts from the lowest minimum found before it, which is usually the intact molecule near the bond or bound to M. Its way through the film to that minimum isn't included, and may be the slower step. The potential also proposed other forms of the molecule and of the products near the path's two ends, and the ways between those and the path weren't followed. The energy of reaction is that of the products' lowest form found. Where the film relaxed lower once the gas was taken away, energies count from that. Rates are for one bond, by harmonic transition-state theory, with no tunnelling or back reaction. Only the molecule, M, X and X's own H vibrate, none more softly than 60 cm⁻¹. A prefactor goes with the barrier as given, and so holds the zero-point term. The rate at 1 bar is the rate once there times the chance that a molecule is there, in equilibrium with an ideal gas, and free energies have each gas at 1 bar. The film needn't last at these temperatures.", "search": "The cells have 432 such bonds. The potential searched 24 at random, and 24 more whose tops or products were their cell's lowest in a quicker look at the rest. At the random ones it found a saddle at 21, products that didn't last at 2 and no path at 1. Those counts aren't DFT's.", "summary_eV": {"the lowest top over the free gas": {"r²SCAN+rVV10": -0.07, "r²SCAN": 0.19, "rev-vdW-DF2": 0.0, "PBE0-D3(BJ)": 0.12, "note": "The path's stretches weren't all joined by saddles' own descents, so it may have a further hump."}, "the barrier at the bond with the lowest top": {"r²SCAN+rVV10": 0.41, "r²SCAN": 0.44, "rev-vdW-DF2": 0.44, "PBE0-D3(BJ)": 0.56, "note": "The path's stretches weren't all joined by saddles' own descents, so it may have a further hump."}, "the lowest energy of reaction": {"r²SCAN+rVV10": -1.0, "r²SCAN": -0.74, "rev-vdW-DF2": -0.91, "PBE0-D3(BJ)": -0.89, "note": "M and X stay bonded."}, "a typical top over the free gas": {"r²SCAN+rVV10": 0.61, "r²SCAN": 0.9, "rev-vdW-DF2": 0.67, "PBE0-D3(BJ)": 0.79, "note": "It's over 3 bonds. M and X stay bonded at 2 of them. A doubt at one of them: The path's stretches weren't all joined by saddles' own descents, so it may have a further hump. The path's own end is only 0.06 eV under its top, so the way on to the products' lowest form may pass higher."}, "a typical barrier": {"r²SCAN+rVV10": 0.94, "r²SCAN": 0.98, "rev-vdW-DF2": 0.9, "PBE0-D3(BJ)": 1.08, "note": "It's over 3 bonds. M and X stay bonded at 2 of them. A doubt at one of them: The path's stretches weren't all joined by saddles' own descents, so it may have a further hump. The path's own end is only 0.06 eV under its top, so the way on to the products' lowest form may pass higher."}, "a typical energy of reaction": {"r²SCAN+rVV10": 0.39, "r²SCAN": 0.67, "rev-vdW-DF2": 0.45, "PBE0-D3(BJ)": 0.52, "note": "It's over 3 bonds. M and X stay bonded at 2 of them."}}, "methods_agree_on": {"the sign of the lowest energy of reaction": true, "the sign of a typical energy of reaction": true, "the order of the bonds' tops": true, "the order of their energies of reaction": true}, "bonds": [{"cell": 1, "atoms_M_and_X": [6, 90], "chosen_for": "a low top", "outcome": "The path has 3 saddles. With the rest of the film held, the reacting atoms have no unstable vibration at the top, so their softest stands in for it, and any rate is rougher.", "over_the_free_gas_and_the_bare_film_eV": {"before the top": {"r²SCAN+rVV10": -0.48, "r²SCAN": -0.25, "rev-vdW-DF2": -0.43, "PBE0-D3(BJ)": -0.44}, "top": {"r²SCAN+rVV10": -0.07, "r²SCAN": 0.19, "rev-vdW-DF2": 0.0, "PBE0-D3(BJ)": 0.12}, "products": {"r²SCAN+rVV10": -0.45, "r²SCAN": -0.18, "rev-vdW-DF2": -0.36, "PBE0-D3(BJ)": -0.34}}, "barrier_eV": {"r²SCAN+rVV10": 0.41, "r²SCAN": 0.44, "rev-vdW-DF2": 0.44, "PBE0-D3(BJ)": 0.56}, "r²SCAN+rVV10": {"zero-point_energies_to_add_eV": {"before the top": 0.05, "top": 0.04, "products": 0.14}, "each_step's_start,_saddle_and_end_over_the_path's_start,_at_the_search's_settings,_eV": [[0.0, 0.38, 0.25], [0.27, 0.32, -0.25], [-0.09, 0.13, 0.07]], "bare_film": {"M's_neighbours_Å": "O 1.75, O 1.75, O 1.75, O 1.76", "X's_neighbours_Å": "Ge 1.75, Ge 1.75", "angles_at_X_from_M_degrees": [119], "distances_Å": {"M–X": 1.75}, "Bader_charges": {"M": 2.51, "X": -1.24}, "gap_at_Γ_eV": {"r²SCAN+rVV10": 3.92, "PBE0-D3(BJ)": 6.01}}, "before the top": {"distances_Å": {"M–X": 1.75, "M–Y": 5.12, "Y–H": 1.29, "X–H": 5.3}, "Bader_charges": {"M": 2.51, "X": -1.23, "Y": -0.36, "H": 0.35}, "Y's_neighbours_Å": "H 1.29", "gap_at_Γ_eV": {"r²SCAN+rVV10": 3.5, "PBE0-D3(BJ)": 5.38}}, "top": {"distances_Å": {"M–X": 1.78, "M–Y": 3.36, "Y–H": 1.37, "X–H": 1.48}, "Bader_charges": {"M": 2.5, "X": -1.25, "Y": -0.44, "H": 0.46}, "other_bonds_changed": {"made": {"Ge–O": 1}}, "gap_at_Γ_eV": {"r²SCAN+rVV10": 3.7, "PBE0-D3(BJ)": 5.77}}, "products": {"distances_Å": {"M–X": 2.84, "M–Y": 2.13, "Y–H": 3.4, "X–H": 0.98}, "Bader_charges": {"M": 2.39, "X": -1.24, "Y": -0.51, "H": 0.64}, "Y's_neighbours_Å": "Ge 2.13", "gap_at_Γ_eV": {"r²SCAN+rVV10": 3.82, "PBE0-D3(BJ)": 5.87}}, "atoms_about_M_at_the_top_Å": "Ge(M) 0.00 0.00 0.00; O 1.71 -0.30 -0.06; O -0.04 1.54 0.82; O -1.03 -0.12 -1.40; O(X) -0.62 -1.26 1.09; H(H) -1.98 -0.72 1.33; Ge 0.37 -2.47 1.94; Cl(Y) -3.14 0.00 1.22; O 1.58 -3.02 0.80; O 0.90 -1.71 3.42; O -2.94 -3.11 1.59; O -0.51 -3.89 2.36; Ge -4.30 -2.37 0.81; O -5.39 -1.63 1.97", "rates": {"25 °C": {"log10_prefactor_per_s": 11.7, "log10_rate_once_there_per_s": 4.8, "log10_rate_at_1_bar_per_s": 4.8, "its_range_over_the_methods": [1.3, 4.8], "free_energy_of_reaction_eV": 0.11}, "400 °C": {"log10_prefactor_per_s": 11.4, "log10_rate_once_there_per_s": 8.4, "log10_rate_at_1_bar_per_s": 5.3, "its_range_over_the_methods": [3.4, 5.3], "free_energy_of_reaction_eV": 0.66}, "900 °C": {"log10_prefactor_per_s": 11.3, "log10_rate_once_there_per_s": 9.6, "log10_rate_at_1_bar_per_s": 5.3, "its_range_over_the_methods": [4.2, 5.3], "free_energy_of_reaction_eV": 1.36}}}, "doubts": ["Some of these results are doubtful; see the notes after them."], "notes_on_the_results": {"doubts": ["The path's stretches weren't all joined by saddles' own descents, so it may have a further hump."]}}, {"cell": 1, "atoms_M_and_X": [6, 102], "chosen_for": "a low top", "outcome": "The path has 2 saddles. The barrier counts from another minimum of the molecule's, which lies 0.16 eV under the path's start. With the rest of the film held, the reacting atoms have no unstable vibration at the top, so their softest stands in for it, and any rate is rougher. The products' lowest form is 0.07 eV under the path's own end.", "over_the_free_gas_and_the_bare_film_eV": {"before the top": {"r²SCAN+rVV10": -0.48, "r²SCAN": -0.25, "rev-vdW-DF2": -0.43, "PBE0-D3(BJ)": -0.44}, "top": {"r²SCAN+rVV10": -0.05, "r²SCAN": 0.21, "rev-vdW-DF2": -0.01, "PBE0-D3(BJ)": 0.21}, "products": {"r²SCAN+rVV10": -0.41, "r²SCAN": -0.15, "rev-vdW-DF2": -0.36, "PBE0-D3(BJ)": -0.37}}, "barrier_eV": {"r²SCAN+rVV10": 0.43, "r²SCAN": 0.46, "rev-vdW-DF2": 0.42, "PBE0-D3(BJ)": 0.66}, "r²SCAN+rVV10": {"zero-point_energies_to_add_eV": {"before the top": 0.05, "top": 0.13, "products": 0.12}, "each_step's_start,_saddle_and_end_over_the_path's_start,_at_the_search's_settings,_eV": [[0.0, 0.21, 0.14], [0.08, 0.22, 0.04]], "bare_film": {"M's_neighbours_Å": "O 1.75, O 1.75, O 1.75, O 1.76", "X's_neighbours_Å": "Ge 1.75, Ge 1.76", "angles_at_X_from_M_degrees": [128], "distances_Å": {"M–X": 1.75}, "Bader_charges": {"M": 2.51, "X": -1.24}, "gap_at_Γ_eV": {"r²SCAN+rVV10": 3.92, "PBE0-D3(BJ)": 6.01}}, "before the top": {"distances_Å": {"M–X": 1.75, "M–Y": 5.06, "Y–H": 1.29, "X–H": 4.6}, "Bader_charges": {"M": 2.51, "X": -1.24, "Y": -0.36, "H": 0.35}, "Y's_neighbours_Å": "H 1.29", "gap_at_Γ_eV": {"r²SCAN+rVV10": 3.51, "PBE0-D3(BJ)": 5.38}}, "top": {"distances_Å": {"M–X": 2.01, "M–Y": 2.28, "Y–H": 2.53, "X–H": 0.99}, "Bader_charges": {"M": 2.45, "X": -1.28, "Y": -0.56, "H": 0.69}, "other_bonds_changed": {"made": {"Ge–O": 1}}, "gap_at_Γ_eV": {"r²SCAN+rVV10": 3.45, "PBE0-D3(BJ)": 5.31}}, "products": {"distances_Å": {"M–X": 3.68, "M–Y": 2.09, "Y–H": 4.08, "X–H": 0.97}, "Bader_charges": {"M": 2.39, "X": -1.2, "Y": -0.48, "H": 0.63}, "Y's_neighbours_Å": "Ge 2.09", "gap_at_Γ_eV": {"r²SCAN+rVV10": 3.78, "PBE0-D3(BJ)": 5.89}}, "atoms_about_M_at_the_top_Å": "Ge(M) 0.00 0.00 0.00; O -0.14 -1.44 0.99; O 0.40 1.56 0.71; O 1.71 -0.21 -0.58; O(X) -0.68 -0.37 -1.85; Cl(Y) -2.22 0.35 0.41; H(H) -1.59 -0.76 -1.77; Ge -0.45 0.77 -3.28; O -0.35 2.37 -2.57; O -3.08 -2.23 -1.26; O 1.04 0.19 -3.95; O -1.82 0.60 -4.34; O -4.69 -1.15 1.15", "rates": {"25 °C": {"log10_prefactor_per_s": 10.0, "log10_rate_once_there_per_s": 2.8, "log10_rate_at_1_bar_per_s": 2.8, "its_range_over_the_methods": [-1.2, 2.8], "free_energy_of_reaction_eV": 0.12}, "400 °C": {"log10_prefactor_per_s": 10.6, "log10_rate_once_there_per_s": 7.4, "log10_rate_at_1_bar_per_s": 4.4, "its_range_over_the_methods": [2.4, 4.4], "free_energy_of_reaction_eV": 0.62}, "900 °C": {"log10_prefactor_per_s": 10.8, "log10_rate_once_there_per_s": 9.0, "log10_rate_at_1_bar_per_s": 4.7, "its_range_over_the_methods": [3.6, 4.7], "free_energy_of_reaction_eV": 1.26}}}, "doubts": ["Some of these results are doubtful; see the notes after them."], "notes_on_the_results": {"doubts": ["The path's stretches weren't all joined by saddles' own descents, so it may have a further hump."]}}, {"cell": 1, "atoms_M_and_X": [14, 52], "chosen_for": "being typical", "outcome": "The path has one saddle. The barrier counts from another minimum of the molecule's, which lies 0.43 eV under the path's start. With the rest of the film held, the reacting atoms have no unstable vibration at the top, so their softest stands in for it, and any rate is rougher. The products' lowest form is 0.30 eV under the path's own end. M and X stay bonded in the products.", "over_the_free_gas_and_the_bare_film_eV": {"before the top": {"r²SCAN+rVV10": -0.41, "r²SCAN": -0.2, "rev-vdW-DF2": -0.4, "PBE0-D3(BJ)": -0.4}, "top": {"r²SCAN+rVV10": 0.56, "r²SCAN": 0.87, "rev-vdW-DF2": 0.66, "PBE0-D3(BJ)": 0.77}, "products": {"r²SCAN+rVV10": 0.2, "r²SCAN": 0.51, "rev-vdW-DF2": 0.33, "PBE0-D3(BJ)": 0.39}}, "barrier_eV": {"r²SCAN+rVV10": 0.96, "r²SCAN": 1.07, "rev-vdW-DF2": 1.05, "PBE0-D3(BJ)": 1.17}, "r²SCAN+rVV10": {"zero-point_energies_to_add_eV": {"before the top": 0.04, "top": 0.14, "products": 0.15}, "bare_film": {"M's_neighbours_Å": "O 1.74, O 1.75, O 1.76, O 1.77", "X's_neighbours_Å": "Ge 1.74, Ge 1.75", "angles_at_X_from_M_degrees": [127], "distances_Å": {"M–X": 1.74}, "Bader_charges": {"M": 2.51, "X": -1.25}, "gap_at_Γ_eV": {"r²SCAN+rVV10": 3.92, "PBE0-D3(BJ)": 6.01}}, "before the top": {"distances_Å": {"M–X": 1.74, "M–Y": 5.42, "Y–H": 1.29, "X–H": 4.29}, "Bader_charges": {"M": 2.51, "X": -1.25, "Y": -0.34, "H": 0.34}, "Y's_neighbours_Å": "H 1.29", "gap_at_Γ_eV": {"r²SCAN+rVV10": 3.29, "PBE0-D3(BJ)": 5.17}}, "top": {"distances_Å": {"M–X": 1.95, "M–Y": 2.49, "Y–H": 2.55, "X–H": 0.99}, "Bader_charges": {"M": 2.42, "X": -1.26, "Y": -0.62, "H": 0.69}, "other_bonds_changed": {"made": {"Ge–Cl(Y)": 1}}, "gap_at_Γ_eV": {"r²SCAN+rVV10": 3.19, "PBE0-D3(BJ)": 5.09}}, "products": {"distances_Å": {"M–X": 1.99, "M–Y": 2.27, "Y–H": 3.64, "X–H": 0.98}, "Bader_charges": {"M": 2.43, "X": -1.26, "Y": -0.57, "H": 0.67}, "Y's_neighbours_Å": "Ge 2.27", "gap_at_Γ_eV": {"r²SCAN+rVV10": 3.3, "PBE0-D3(BJ)": 5.2}}, "atoms_about_M_at_the_top_Å": "Ge(M) 0.00 0.00 0.00; O -1.24 1.10 -0.59; O 0.96 0.51 1.40; O -1.04 -1.31 0.63; O(X) 0.42 -1.26 -1.43; H(H) 1.39 -1.39 -1.37; Cl(Y) 1.87 1.11 -1.22; Ge 2.74 0.35 1.14; O 2.77 -1.28 0.42; Ge -0.12 -0.96 -3.18; O -1.01 0.52 -3.29; O 0.05 3.02 -2.49; O -1.49 -2.04 -3.29; O 1.39 -0.98 -4.06; O 4.25 1.08 0.54; O 3.07 -2.91 -2.73", "rates": {"25 °C": {"log10_prefactor_per_s": 9.6, "log10_rate_once_there_per_s": -6.7, "log10_rate_at_1_bar_per_s": -7.0, "its_range_over_the_methods": [-12.0, -7.0], "free_energy_of_reaction_eV": 0.8}, "400 °C": {"log10_prefactor_per_s": 10.3, "log10_rate_once_there_per_s": 3.1, "log10_rate_at_1_bar_per_s": -0.3, "its_range_over_the_methods": [-2.7, -0.3], "free_energy_of_reaction_eV": 1.38}, "900 °C": {"log10_prefactor_per_s": 10.5, "log10_rate_once_there_per_s": 6.3, "log10_rate_at_1_bar_per_s": 2.0, "its_range_over_the_methods": [0.6, 2.0], "free_energy_of_reaction_eV": 2.13}}}, "doubts": ["Some of these results are doubtful; see the notes after them."], "notes_on_the_results": {"doubts": ["The path's stretches weren't all joined by saddles' own descents, so it may have a further hump.", "The path's own end is only 0.06 eV under its top, so the way on to the products' lowest form may pass higher."]}}, {"cell": 1, "atoms_M_and_X": [23, 82], "chosen_for": "low products", "outcome": "The path has one saddle. The barrier counts from another minimum of the molecule's, which lies 0.08 eV under the path's start. M and X stay bonded in the products.", "over_the_free_gas_and_the_bare_film_eV": {"before the top": {"r²SCAN+rVV10": -0.48, "r²SCAN": -0.25, "rev-vdW-DF2": -0.43, "PBE0-D3(BJ)": -0.44}, "top": {"r²SCAN+rVV10": 0.2, "r²SCAN": 0.45, "rev-vdW-DF2": 0.24, "PBE0-D3(BJ)": 0.31}, "products": {"r²SCAN+rVV10": -1.0, "r²SCAN": -0.74, "rev-vdW-DF2": -0.91, "PBE0-D3(BJ)": -0.89}}, "barrier_eV": {"r²SCAN+rVV10": 0.68, "r²SCAN": 0.7, "rev-vdW-DF2": 0.67, "PBE0-D3(BJ)": 0.76}, "r²SCAN+rVV10": {"zero-point_energies_to_add_eV": {"before the top": 0.05, "top": -0.01, "products": 0.14}, "top's_imaginary_wavenumber_with_the_rest_of_the_film_held_per_cm": 603, "bare_film": {"M's_neighbours_Å": "O 1.74, O 1.75, O 1.77, O 1.77", "X's_neighbours_Å": "Ge 1.74, Ge 1.75", "angles_at_X_from_M_degrees": [136], "distances_Å": {"M–X": 1.74}, "Bader_charges": {"M": 2.5, "X": -1.25}, "gap_at_Γ_eV": {"r²SCAN+rVV10": 3.92, "PBE0-D3(BJ)": 6.01}}, "before the top": {"distances_Å": {"M–X": 1.74, "M–Y": 5.89, "Y–H": 1.29, "X–H": 4.51}, "Bader_charges": {"M": 2.5, "X": -1.25, "Y": -0.35, "H": 0.35}, "Y's_neighbours_Å": "H 1.29", "gap_at_Γ_eV": {"r²SCAN+rVV10": 3.51, "PBE0-D3(BJ)": 5.39}}, "top": {"distances_Å": {"M–X": 1.85, "M–Y": 2.63, "Y–H": 1.53, "X–H": 1.24}, "Bader_charges": {"M": 2.46, "X": -1.23, "Y": -0.55, "H": 0.54}, "gap_at_Γ_eV": {"r²SCAN+rVV10": 3.28, "PBE0-D3(BJ)": 5.14}}, "products": {"distances_Å": {"M–X": 2.05, "M–Y": 2.14, "Y–H": 3.59, "X–H": 0.99}, "Bader_charges": {"M": 2.41, "X": -1.3, "Y": -0.52, "H": 0.69}, "Y's_neighbours_Å": "Ge 2.14", "gap_at_Γ_eV": {"r²SCAN+rVV10": 3.6, "PBE0-D3(BJ)": 5.54}}, "atoms_about_M_at_the_top_Å": "Ge(M) 0.00 0.00 0.00; O 0.58 -1.57 0.48; O -1.69 0.33 0.41; O 0.59 1.40 0.96; O(X) 1.08 0.34 -1.46; H(H) 0.34 -0.37 -2.16; Cl(Y) -0.97 -1.17 -2.15; Ge 1.81 1.87 -2.09; O 0.41 2.84 -2.48; O 2.59 1.37 -3.56; O 0.61 -0.27 -4.88", "rates": {"25 °C": {"log10_prefactor_per_s": 12.9, "log10_rate_once_there_per_s": 1.3, "log10_rate_at_1_bar_per_s": 1.3, "its_range_over_the_methods": [-1.9, 1.3], "free_energy_of_reaction_eV": -0.43}, "400 °C": {"log10_prefactor_per_s": 12.3, "log10_rate_once_there_per_s": 7.2, "log10_rate_at_1_bar_per_s": 4.1, "its_range_over_the_methods": [2.2, 4.1], "free_energy_of_reaction_eV": 0.14}, "900 °C": {"log10_prefactor_per_s": 12.1, "log10_rate_once_there_per_s": 9.1, "log10_rate_at_1_bar_per_s": 4.9, "its_range_over_the_methods": [3.8, 4.9], "free_energy_of_reaction_eV": 0.87}}}}, {"cell": 2, "atoms_M_and_X": [14, 48], "chosen_for": "being typical", "outcome": "The path has 2 saddles. The barrier counts from another minimum of the molecule's, which lies 0.18 eV under the path's start.", "over_the_free_gas_and_the_bare_film_eV": {"before the top": {"r²SCAN+rVV10": -0.38, "r²SCAN": -0.12, "rev-vdW-DF2": -0.25, "PBE0-D3(BJ)": -0.33}, "top": {"r²SCAN+rVV10": 0.64, "r²SCAN": 0.88, "rev-vdW-DF2": 0.65, "PBE0-D3(BJ)": 0.77}, "products": {"r²SCAN+rVV10": 0.42, "r²SCAN": 0.63, "rev-vdW-DF2": 0.39, "PBE0-D3(BJ)": 0.41}}, "barrier_eV": {"r²SCAN+rVV10": 1.02, "r²SCAN": 1.0, "rev-vdW-DF2": 0.9, "PBE0-D3(BJ)": 1.1}, "r²SCAN+rVV10": {"zero-point_energies_to_add_eV": {"before the top": 0.06, "top": 0.05, "products": 0.13}, "top's_imaginary_wavenumber_with_the_rest_of_the_film_held_per_cm": 202, "each_step's_start,_saddle_and_end_over_the_path's_start,_at_the_search's_settings,_eV": [[0.0, 0.85, 0.67], [0.67, 0.7, 0.64]], "bare_film": {"M's_neighbours_Å": "O 1.75, O 1.75, O 1.76, O 1.76", "X's_neighbours_Å": "Ge 1.73, Ge 1.75", "angles_at_X_from_M_degrees": [126], "distances_Å": {"M–X": 1.75}, "Bader_charges": {"M": 2.52, "X": -1.23}, "gap_at_Γ_eV": {"r²SCAN+rVV10": 3.8, "PBE0-D3(BJ)": 5.89}}, "before the top": {"distances_Å": {"M–X": 1.75, "M–Y": 4.06, "Y–H": 1.3, "X–H": 3.05}, "Bader_charges": {"M": 2.51, "X": -1.23, "Y": -0.39, "H": 0.39}, "Y's_neighbours_Å": "H 1.30", "gap_at_Γ_eV": {"r²SCAN+rVV10": 3.26, "PBE0-D3(BJ)": 5.13}}, "top": {"distances_Å": {"M–X": 1.89, "M–Y": 2.56, "Y–H": 1.68, "X–H": 1.11}, "Bader_charges": {"M": 2.46, "X": -1.23, "Y": -0.58, "H": 0.59}, "gap_at_Γ_eV": {"r²SCAN+rVV10": 2.85, "PBE0-D3(BJ)": 4.67}}, "products": {"distances_Å": {"M–X": 3.14, "M–Y": 2.13, "Y–H": 3.22, "X–H": 0.97}, "Bader_charges": {"M": 2.38, "X": -1.21, "Y": -0.48, "H": 0.64}, "Y's_neighbours_Å": "Ge 2.13", "gap_at_Γ_eV": {"r²SCAN+rVV10": 3.57, "PBE0-D3(BJ)": 5.55}}, "atoms_about_M_at_the_top_Å": "Ge(M) 0.00 0.00 0.00; O 1.04 0.53 1.31; O 0.26 -1.64 -0.57; O 0.50 1.09 -1.35; O(X) -1.80 0.52 -0.26; H(H) -2.12 -0.19 0.53; Cl(Y) -1.48 -1.15 1.75; Ge -2.45 2.12 0.23; O -2.16 2.26 1.95; O -1.77 3.44 -0.68; O -4.17 1.84 -0.01", "rates": {"25 °C": {"log10_prefactor_per_s": 12.4, "log10_rate_once_there_per_s": -4.9, "log10_rate_at_1_bar_per_s": -6.3, "its_range_over_the_methods": [-10.3, -6.3], "free_energy_of_reaction_eV": 0.96}, "400 °C": {"log10_prefactor_per_s": 12.2, "log10_rate_once_there_per_s": 4.6, "log10_rate_at_1_bar_per_s": 0.1, "its_range_over_the_methods": [-1.7, 0.1], "free_energy_of_reaction_eV": 1.49}, "900 °C": {"log10_prefactor_per_s": 12.1, "log10_rate_once_there_per_s": 7.7, "log10_rate_at_1_bar_per_s": 2.4, "its_range_over_the_methods": [1.4, 2.4], "free_energy_of_reaction_eV": 2.16}}}}, {"cell": 2, "atoms_M_and_X": [30, 91], "chosen_for": "being typical", "outcome": "The path has 2 saddles. With the rest of the film held, the reacting atoms have no unstable vibration at the top, so their softest stands in for it, and any rate is rougher. M and X stay bonded in the products.", "over_the_free_gas_and_the_bare_film_eV": {"before the top": {"r²SCAN+rVV10": -0.21, "r²SCAN": 0.08, "rev-vdW-DF2": -0.07, "PBE0-D3(BJ)": -0.14}, "top": {"r²SCAN+rVV10": 0.63, "r²SCAN": 0.95, "rev-vdW-DF2": 0.7, "PBE0-D3(BJ)": 0.84}, "products": {"r²SCAN+rVV10": 0.55, "r²SCAN": 0.87, "rev-vdW-DF2": 0.62, "PBE0-D3(BJ)": 0.76}}, "barrier_eV": {"r²SCAN+rVV10": 0.83, "r²SCAN": 0.87, "rev-vdW-DF2": 0.76, "PBE0-D3(BJ)": 0.98}, "r²SCAN+rVV10": {"zero-point_energies_to_add_eV": {"before the top": 0.06, "top": 0.12, "products": 0.14}, "each_step's_start,_saddle_and_end_over_the_path's_start,_at_the_search's_settings,_eV": [[0.0, 0.28, 0.27], [0.28, 0.82, 0.74]], "bare_film": {"M's_neighbours_Å": "O 1.74, O 1.75, O 1.75, O 1.76", "X's_neighbours_Å": "Ge 1.74, Ge 1.75", "angles_at_X_from_M_degrees": [126], "distances_Å": {"M–X": 1.74}, "Bader_charges": {"M": 2.5, "X": -1.25}, "gap_at_Γ_eV": {"r²SCAN+rVV10": 3.8, "PBE0-D3(BJ)": 5.89}}, "before the top": {"distances_Å": {"M–X": 1.76, "M–Y": 3.72, "Y–H": 1.3, "X–H": 1.98}, "Bader_charges": {"M": 2.5, "X": -1.26, "Y": -0.35, "H": 0.36}, "Y's_neighbours_Å": "H 1.30", "gap_at_Γ_eV": {"r²SCAN+rVV10": 3.55, "PBE0-D3(BJ)": 5.48}}, "top": {"distances_Å": {"M–X": 1.9, "M–Y": 2.63, "Y–H": 2.09, "X–H": 1.0}, "Bader_charges": {"M": 2.43, "X": -1.29, "Y": -0.62, "H": 0.68}, "gap_at_Γ_eV": {"r²SCAN+rVV10": 3.02, "PBE0-D3(BJ)": 4.84}}, "products": {"distances_Å": {"M–X": 2.01, "M–Y": 2.3, "Y–H": 2.39, "X–H": 0.98}, "Bader_charges": {"M": 2.4, "X": -1.27, "Y": -0.55, "H": 0.67}, "Y's_neighbours_Å": "Ge 2.30", "gap_at_Γ_eV": {"r²SCAN+rVV10": 3.1, "PBE0-D3(BJ)": 4.99}}, "atoms_about_M_at_the_top_Å": "Ge(M) 0.00 0.00 0.00; O -0.44 1.64 -0.46; O -0.09 -1.14 -1.34; O 1.76 0.22 0.21; O(X) -0.20 -0.15 1.89; H(H) -0.96 -0.78 1.99; Cl(Y) -2.22 -1.35 0.42; O 0.40 -2.71 0.88; Ge -0.20 -2.84 -0.79; Ge -0.04 1.09 3.24; O -3.05 1.33 0.92; O 0.76 2.47 2.54; O -1.77 1.30 3.54; O 0.90 0.35 4.47; O -1.88 -2.52 3.63", "rates": {"25 °C": {"log10_prefactor_per_s": 11.1, "log10_rate_once_there_per_s": -2.9, "log10_rate_at_1_bar_per_s": -7.5, "its_range_over_the_methods": [-12.9, -7.5], "free_energy_of_reaction_eV": 1.13}, "400 °C": {"log10_prefactor_per_s": 11.6, "log10_rate_once_there_per_s": 5.4, "log10_rate_at_1_bar_per_s": -0.5, "its_range_over_the_methods": [-2.9, -0.5], "free_energy_of_reaction_eV": 1.7}, "900 °C": {"log10_prefactor_per_s": 11.8, "log10_rate_once_there_per_s": 8.2, "log10_rate_at_1_bar_per_s": 1.9, "its_range_over_the_methods": [0.6, 1.9], "free_energy_of_reaction_eV": 2.44}}}}], "run_times": ["r²SCAN+rVV10 relaxation of the film alone, in VASP, 3 runs (108 atoms): 609 to 885 s each on 16 vCPUs (AMD EPYC, Intel Xeon).", "a search for the reaction's paths with the learned potential PET-MAD and D3(BJ), 3 runs (110 atoms): 2,596 to 6,042 s each on 8 vCPUs (Intel Xeon).", "r²SCAN+rVV10 search for the saddle and its two sides, in VASP, with the learned potential PET-MAD choosing the steps, 6 runs (110 atoms): 3,826 to 19,838 s each on 16 vCPUs (AMD EPYC, Intel Xeon).", "r²SCAN+rVV10 relaxation of the products, in VASP, with the learned potential PET-MAD choosing the steps, 6 runs (110 atoms): 543 to 2,626 s each on 16 vCPUs (AMD EPYC, Intel Xeon).", "single points in r²SCAN+rVV10, then rev-vdW-DF2, then r²SCAN, then PBE0-D3(BJ), in VASP, 21 runs (2 to 110 atoms): 176 to 4,790 s each on 16 vCPUs (AMD EPYC, Intel Xeon).", "r²SCAN+rVV10 vibrations of the reacting atoms, by finite differences, in VASP, 24 runs (108 to 110 atoms): 1,322 to 6,607 s each on 16 vCPUs (AMD EPYC, Intel Xeon).", "r²SCAN+rVV10 single points with no spin, opposed spins and as a triplet, in VASP, 12 runs (110 atoms): 1,165 to 3,694 s each on 16 vCPUs (AMD EPYC, Intel Xeon).", "r²SCAN+rVV10 relaxation of the film once the gas is taken out, in VASP, with the learned potential PET-MAD choosing the steps, 6 runs (108 atoms): 473 to 1,236 s each on 16 vCPUs (AMD EPYC, Intel Xeon).", "r²SCAN+rVV10 relaxation and vibrations of the free gas, in VASP (2 atoms): 303 s on 16 vCPUs (Intel Xeon)."]}